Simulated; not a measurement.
{"material": "amorphous SiO₂/largely crystalline HfO₂ with an oxide layer of 75% Sr and 25% Mo", "family": "dipole layers between amorphous silica and largely crystalline hafnia", "design": {"dopant": "Sr", "codopant": "Mo", "share": 25}, "added_cations_1e14_per_cm2": {"Mo": 1.81, "Sr": 5.44}, "method": "Learned potentials made this structure. NEP89 quenched the two films, and PET-MAD relaxed them, and then, with every mass set to 25 u, melted the middle of the stack at 5000 K, held it at 3200 K for 4.5 ps, cooled it to 1400 K in 9 ps and then to 100 K, and relaxed it. r²SCAN at 500 eV (PAW, Γ point, dipole correction) then relaxed it for up to 12 steps, towards 0.12 eV/Å. Atoms tagged 0 stayed where the potentials put them, and those tagged 2 moved as one body. The undoped stacks' and crystalline oxides' values were calculated beforehand in the DFT code, with the same PAW files. A threshold shift is the vacuum step of a blank, which is the same stack with a layer of HfO₂, less this stack's.", "check_against_measurements": "This method missed its check: for six elements, differences between mean shifts were 0.32 V off, where 0.25 was allowed and predicting no change gives 0.44. That supports a large change's direction, and not its size. The other quantities are unchecked. No measured shift was compared for Mo. Measured with Sr alone, in other stacks: the most negative of five caps of unknown dose (Kirsch et al., Applied Physics Letters, 2008), whose shifts were 0.25 to 0.6 V in size (Sivasubramani et al., VLSI Symposium 2007).", "limits": "There is no silicon channel, gate metal or fixed charge, and the layer was put at the interface by hand. The potentials have no explicit long-range electrostatics. PET-MAD's energies favour large dipoles more than r²SCAN's do, so it probably exaggerates differences between layers. The slab's free faces can set its gap. The melt's height is fixed by an assumed volume for each oxide, which the added thickness mostly repeats.", "note": "This is one small glass. Its step scatters from glass to glass by 0.6 to 1.2 V, depending on the layer, so only the mean of many is a prediction. A state's shares are as the DFT code divides it among the atoms, and another division would give other shares.", "zero_of_the_shifts": "The blank only adds HfO₂ to HfO₂, which should shift nothing, yet its vacuum step lies 0.26 ± 0.05 V from that of the stack with no layer, for an unknown cause. So the zero of these shifts is unsure by about that much, and those from the blank were mostly more negative than the measured ones.", "threshold_shift_of_all_cells_V": {"mean": -0.851, "standard_error": 0.081, "cells": 127, "mean_from_the_stack_with_no_layer": -0.588}, "r2SCAN": {"vacuum_step_hafnia_less_silica_eV": -1.061, "slab_gap_eV": 1.732, "highest_filled_state_shares": {"Si": 0.04, "O": 0.95, "Hf": 0.0, "Mo": 0.0, "Sr": 0.01}, "lowest_empty_state_shares": {"Si": 0.01, "O": 0.38, "Hf": 0.01, "Mo": 0.58, "Sr": 0.01}, "threshold_shift_V": -0.718, "largest_force_left_eV_per_angstrom": 0.068, "dopants": {"Mo": {"effective_coordination_number": 4.05, "oxygen_bond_angstrom": 1.784, "share_of_its_oxygens_on_Si": 0.33, "share_of_its_oxygens_on_Hf": 0.22}, "Sr": {"effective_coordination_number": 5.09, "oxygen_bond_angstrom": 2.526, "share_of_its_oxygens_on_Si": 0.52, "share_of_its_oxygens_on_Hf": 0.41}}, "Si_O_Si_bridges": 43, "oxygens_on_one_Si": 11, "O_O_bonds": 0}, "structure_from_the_learned_potentials": {"cell_angstrom": [10.5, 10.5, 30.0], "elements": "Si O O Si O O O O O O O O O O Si O O O O Si O Si O Si O O O Si O O Si O Si Si O O O O O Si O O Si Si Si Si Si O O O O O O Si Si O O O Si Si Si Si O O O O O O Si Si O O O O O Hf O O Hf Hf O O O Hf Hf O Hf O Hf O O Hf O O O O O O O O O O Hf Hf O Hf O Hf Hf Hf O O Hf O O O O O O O O Hf O O O O O O Hf O O Hf O Hf Hf O Hf O Hf Hf Hf O O O O O Mo O O O Sr Mo O O O Sr Sr Sr O O Sr O Sr O", "tags": "01100000110010110111111101010010011001101110101111100110110000110000011012222112121222122211122222122121112111112111221112112121122211112221212211111111111111111111", "positions_angstrom": [[5.218, 5.362, 8.205], [1.775, 6.262, 11.875], [9.597, 3.223, 9.334], [4.324, 3.213, 6.316], [1.137, 1.319, 6.132], [6.629, 0.207, 6.334], [0.399, 10.289, 8.286], [4.559, 6.758, 7.646], [1.88, 4.009, 10.538], [9.819, 1.594, 13.313], [2.836, 3.386, 5.674], [2.194, 7.564, 6.862], [1.001, 8.273, 10.092], [7.838, 1.337, 8.451], [2.382, 2.774, 9.551], [0.219, 5.783, 9.859], [4.456, 1.588, 6.444], [9.015, 8.948, 9.99], [4.914, 7.057, 11.948], [9.928, 0.507, 12.1], [5.243, 5.478, 9.807], [4.4, 9.8, 9.629], [3.535, 10.43, 10.852], [7.737, 4.22, 11.41], [0.028, 6.51, 5.713], [8.961, 9.742, 12.492], [10.154, 7.907, 7.867], [0.666, 6.905, 10.903], [5.563, 3.87, 5.44], [4.366, 4.037, 7.738], [1.818, 5.836, 17.294], [4.326, 9.26, 6.493], [7.028, 4.199, 6.142], [9.548, 4.854, 9.293], [9.888, 7.275, 11.874], [3.38, 8.829, 8.858], [7.637, 2.713, 6.35], [5.621, 9.04, 10.367], [2.836, 1.56, 12.716], [1.472, 2.885, 6.41], [3.88, 4.654, 12.048], [7.354, 7.84, 11.9], [5.794, 8.433, 11.863], [0.607, 7.782, 6.543], [2.238, 4.645, 11.976], [0.201, 0.11, 6.664], [8.791, 8.427, 11.52], [8.784, 3.917, 12.592], [3.913, 2.513, 9.814], [1.874, 4.7, 18.745], [5.628, 9.49, 13.016], [1.792, 2.91, 8.002], [9.182, 0.542, 6.353], [5.067, 5.55, 11.413], [8.533, 2.062, 9.723], [9.522, 5.233, 7.763], [7.356, 2.79, 10.635], [6.375, 4.808, 12.033], [10.381, 8.952, 9.099], [7.81, 1.194, 6.85], [5.103, 0.162, 6.886], [3.623, 8.076, 7.432], [1.551, 1.522, 10.222], [9.289, 1.065, 10.731], [5.194, 0.178, 8.494], [0.514, 9.245, 5.829], [6.644, 5.122, 7.437], [0.252, 3.848, 5.937], [9.777, 5.136, 6.176], [2.234, 0.757, 11.474], [1.584, 4.109, 13.332], [8.309, 4.967, 5.454], [7.391, 3.024, 17.345], [5.399, 8.472, 22.736], [5.4, 5.753, 22.551], [1.902, 7.007, 24.133], [1.901, 5.754, 22.551], [8.741, 7.499, 19.314], [9.109, 5.89, 20.457], [5.397, 1.752, 24.125], [7.098, 2.028, 21.009], [3.647, 0.459, 24.489], [7.192, 9.706, 20.888], [7.148, 9.59, 23.022], [0.149, 4.345, 23.039], [1.896, 3.227, 22.743], [1.871, 5.971, 20.441], [7.145, 2.899, 24.559], [8.896, 1.752, 24.127], [8.898, 3.23, 22.746], [10.247, 2.137, 16.919], [8.433, 1.316, 17.387], [8.968, 4.628, 18.892], [7.148, 8.154, 24.555], [1.892, 0.503, 22.538], [8.902, 5.758, 22.557], [8.895, 0.505, 22.538], [1.9, 8.474, 22.735], [9.696, 8.019, 14.518], [0.146, 2.898, 24.56], [5.397, 0.501, 22.537], [6.905, 1.13, 18.847], [3.648, 4.342, 23.031], [2.089, 0.491, 20.342], [0.197, 4.636, 20.887], [5.206, 5.729, 20.378], [3.65, 8.155, 24.554], [3.372, 3.23, 18.908], [7.301, 3.283, 19.38], [0.125, 3.464, 18.346], [7.028, 8.641, 16.752], [3.905, 1.617, 19.922], [5.399, 7.006, 24.134], [9.211, 2.183, 19.284], [3.593, 6.962, 20.287], [3.669, 9.884, 20.974], [7.145, 0.457, 24.494], [3.652, 5.71, 24.506], [1.783, 9.694, 18.907], [1.341, 10.036, 15.063], [0.295, 7.255, 20.726], [3.649, 9.59, 23.018], [7.205, 4.9, 20.84], [6.68, 2.51, 13.616], [7.15, 5.711, 24.512], [0.703, 4.805, 16.64], [8.9, 8.476, 22.744], [0.059, 10.122, 20.801], [8.596, 0.647, 20.478], [5.399, 3.226, 22.74], [0.157, 5.711, 24.515], [1.895, 1.752, 24.126], [5.365, 4.087, 19.045], [5.49, 0.443, 20.36], [7.082, 8.577, 18.634], [6.004, 6.867, 18.966], [0.15, 9.592, 23.02], [0.144, 0.457, 24.495], [8.902, 7.009, 24.14], [0.032, 8.659, 19.203], [7.148, 4.344, 23.037], [8.885, 10.058, 18.717], [3.646, 2.9, 24.555], [0.153, 8.155, 24.553], [1.518, 2.225, 19.309], [8.147, 1.073, 15.334], [0.519, 8.573, 15.557], [8.637, 3.87, 15.148], [10.272, 8.844, 17.102], [3.418, 5.91, 17.066], [10.376, 5.513, 14.214], [8.328, 2.524, 14.133], [0.914, 10.398, 11.994], [3.521, 4.474, 20.851], [8.274, 5.219, 10.249], [1.849, 2.146, 14.933], [5.052, 1.939, 11.736], [7.407, 9.248, 14.572], [5.373, 9.581, 18.942], [3.565, 2.945, 17.003], [3.667, 8.19, 18.209], [1.558, 7.116, 15.755], [5.389, 4.516, 16.634], [1.324, 7.005, 18.404]]}, "structure_after_r2SCAN": {"cell_angstrom": [10.5, 10.5, 30.0], "elements": "Si O O Si O O O O O O O O O O Si O O O O Si O Si O Si O O O Si O O Si O Si Si O O O O O Si O O Si Si Si Si Si O O O O O O Si Si O O O Si Si Si Si O O O O O O Si Si O O O O O Hf O O Hf Hf O O O Hf Hf O Hf O Hf O O Hf O O O O O O O O O O Hf Hf O Hf O Hf Hf Hf O O Hf O O O O O O O O Hf O O O O O O Hf O O Hf O Hf Hf O Hf O Hf Hf Hf O O O O O Mo O O O Sr Mo O O O Sr Sr Sr O O Sr O Sr O", "tags": "01100000110010110111111101010010011001101110101111100110110000110000011012222112121222122211122222122121112111112111221112112121122211112221212211111111111111111111", "positions_angstrom": [[5.218, 5.362, 8.205], [1.834, 6.292, 11.828], [9.611, 3.232, 9.332], [4.324, 3.213, 6.316], [1.137, 1.319, 6.132], [6.629, 0.207, 6.334], [0.399, 10.289, 8.286], [4.559, 6.758, 7.646], [1.948, 4.037, 10.505], [9.888, 1.66, 13.215], [2.836, 3.386, 5.674], [2.194, 7.564, 6.862], [1.013, 8.278, 10.073], [7.838, 1.337, 8.451], [2.421, 2.781, 9.537], [0.236, 5.767, 9.868], [4.456, 1.588, 6.444], [9.02, 8.936, 9.985], [4.954, 7.091, 11.979], [9.98, 0.534, 12.048], [5.236, 5.501, 9.807], [4.416, 9.788, 9.621], [3.567, 10.423, 10.847], [7.751, 4.25, 11.36], [0.028, 6.51, 5.713], [9.011, 9.775, 12.459], [10.154, 7.907, 7.867], [0.692, 6.91, 10.884], [5.563, 3.87, 5.44], [4.366, 4.037, 7.738], [1.933, 6.014, 17.185], [4.326, 9.26, 6.493], [7.028, 4.199, 6.142], [9.558, 4.86, 9.287], [9.922, 7.281, 11.868], [3.38, 8.829, 8.858], [7.637, 2.713, 6.35], [5.643, 9.004, 10.325], [2.883, 1.587, 12.689], [1.472, 2.885, 6.41], [3.923, 4.686, 12.061], [7.39, 7.865, 11.911], [5.835, 8.465, 11.843], [0.607, 7.782, 6.543], [2.281, 4.673, 11.948], [0.201, 0.11, 6.664], [8.828, 8.44, 11.524], [8.84, 3.962, 12.499], [3.95, 2.502, 9.81], [1.98, 4.894, 18.621], [5.684, 9.59, 12.935], [1.792, 2.91, 8.002], [9.182, 0.542, 6.353], [5.097, 5.589, 11.416], [8.544, 2.072, 9.708], [9.522, 5.233, 7.763], [7.364, 2.809, 10.613], [6.417, 4.86, 12.02], [10.381, 8.952, 9.099], [7.81, 1.194, 6.85], [5.103, 0.162, 6.886], [3.623, 8.076, 7.432], [1.587, 1.54, 10.215], [9.305, 1.052, 10.68], [5.194, 0.178, 8.494], [0.514, 9.245, 5.829], [6.644, 5.122, 7.437], [0.252, 3.848, 5.937], [9.777, 5.136, 6.176], [2.276, 0.77, 11.462], [1.614, 4.152, 13.298], [8.309, 4.967, 5.454], [7.469, 3.171, 17.195], [5.49, 8.664, 22.593], [5.491, 5.945, 22.409], [1.993, 7.2, 23.99], [1.992, 5.946, 22.409], [8.857, 7.702, 19.176], [9.19, 6.084, 20.309], [5.488, 1.944, 23.982], [7.191, 2.228, 20.873], [3.738, 0.651, 24.347], [7.286, 9.894, 20.74], [7.239, 9.782, 22.879], [0.24, 4.537, 22.896], [1.987, 3.419, 22.6], [1.96, 6.166, 20.314], [7.237, 3.091, 24.416], [8.987, 1.944, 23.985], [8.99, 3.422, 22.604], [10.379, 2.332, 16.82], [8.574, 1.494, 17.269], [9.048, 4.837, 18.733], [7.239, 8.346, 24.413], [1.983, 0.696, 22.396], [8.994, 5.95, 22.415], [8.987, 0.697, 22.396], [1.992, 8.666, 22.592], [9.749, 8.115, 14.463], [0.238, 3.091, 24.418], [5.488, 0.693, 22.395], [7.036, 1.315, 18.734], [3.74, 4.534, 22.889], [2.19, 0.679, 20.21], [0.279, 4.817, 20.722], [5.3, 5.9, 20.251], [3.741, 8.348, 24.411], [3.468, 3.416, 18.799], [7.388, 3.468, 19.226], [0.226, 3.668, 18.264], [7.108, 8.731, 16.643], [4.003, 1.799, 19.782], [5.491, 7.198, 23.992], [9.31, 2.392, 19.166], [3.684, 7.131, 20.162], [3.772, 10.067, 20.828], [7.237, 0.65, 24.352], [3.743, 5.903, 24.364], [1.897, 9.895, 18.766], [1.405, 10.177, 14.877], [0.39, 7.444, 20.589], [3.741, 9.782, 22.875], [7.295, 5.076, 20.702], [6.744, 2.594, 13.603], [7.241, 5.903, 24.369], [0.796, 5.002, 16.547], [8.991, 8.669, 22.601], [0.16, 10.31, 20.66], [8.686, 0.848, 20.346], [5.49, 3.418, 22.597], [0.248, 5.903, 24.372], [1.987, 1.944, 23.983], [5.454, 4.291, 18.873], [5.58, 0.63, 20.218], [7.19, 8.78, 18.521], [6.12, 7.108, 18.94], [0.242, 9.784, 22.877], [0.235, 0.649, 24.352], [8.993, 7.201, 23.997], [0.144, 8.854, 19.073], [7.24, 4.536, 22.894], [8.993, 10.257, 18.571], [3.738, 3.092, 24.413], [0.245, 8.347, 24.411], [1.616, 2.43, 19.222], [8.297, 1.163, 15.244], [0.613, 8.719, 15.422], [8.78, 3.955, 15.052], [10.415, 9.056, 16.976], [3.532, 6.066, 16.938], [10.472, 5.627, 14.208], [8.422, 2.622, 14.04], [0.955, 10.4, 11.944], [3.616, 4.645, 20.714], [8.256, 5.248, 10.188], [1.905, 2.233, 14.931], [5.105, 1.905, 11.741], [7.479, 9.396, 14.51], [5.476, 9.809, 18.767], [3.621, 3.07, 16.896], [3.782, 8.375, 18.099], [1.667, 7.28, 15.638], [5.43, 4.57, 16.409], [1.446, 7.198, 18.277]]}, "run_times": ["melt and quench of 2 cells with the learned potential PET-MAD, 64 runs (164 atoms): 2,013 to 4,847 s each on 4 vCPUs (AMD EPYC, Intel Xeon).", "r²SCAN relaxation, 128 runs (164 atoms): 104 to 1,006 s each on 16 vCPUs (AMD EPYC, Intel Xeon).", "HSE06 single point, 4 runs (164 atoms): 482 to 941 s each on 16 vCPUs (AMD EPYC, Intel Xeon)."]}